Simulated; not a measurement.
{"material": "amorphous SiO₂/largely crystalline HfO₂ with an oxide layer of 50% Tc and 50% Y, at 3.6×10¹⁴ cations/cm²", "family": "thinner and thicker dipole layers between amorphous silica and largely crystalline hafnia", "design": {"dopant": "Tc", "codopant": "Y", "share": 50, "cations": 4}, "added_cations_1e14_per_cm2": {"Tc": 1.81, "Y": 1.81}, "method": "Learned potentials made this structure. NEP89 quenched the two films, and PET-MAD relaxed them, and then, with every mass set to 25 u, melted the middle of the stack at 5000 K, held it at 3200 K for 4.5 ps, cooled it to 1400 K in 9 ps and then to 100 K, and relaxed it. r²SCAN at 500 eV (PAW, Γ point, dipole correction) then relaxed it for up to 12 steps, towards 0.12 eV/Å. Atoms tagged 0 stayed where the potentials put them, and those tagged 2 moved as one body. The undoped stacks' and crystalline oxides' values were calculated beforehand in the DFT code, with the same PAW files. A threshold shift is the vacuum step of a blank, which is the same stack with a layer of HfO₂, less this stack's. In trials with Tc alone, at eight cations a cell, no chain of bonds joined the silica to the hafnia in 8 of 11 cells. The shift of such a cell is that of two separate faces with the oxide between them, and not of a bonded gate stack. The blank's layer has as many cations as this one. What HSE06 adds to the blank is taken from a blank with eight. No cell was tested for whether bonds still join the silica to the hafnia.", "check_against_measurements": "At this dose the method failed its check. With La, Al and Y, mean shifts from the blank were 0.165 V off, where predicting no shift gives 0.166, though the three came out in the measured order. From the stack with no layer, which wasn't the check's zero, they were 0.05 V off. The measured values were interpolated or scaled from other doses, and the other elements and quantities are unchecked at this one. No measured shift was compared for Tc. Measured with Y alone, in other stacks: −0.14 V for 0.1 nm of its oxide, and −0.22 V for 0.7 nm (Zheng et al., IEEE Transactions on Electron Devices, 2022).", "limits": "There is no silicon channel, gate metal or fixed charge, and the layer was put at the interface by hand. The potentials have no explicit long-range electrostatics. PET-MAD's energies favour large dipoles more than r²SCAN's do, so it probably exaggerates differences between layers. The slab's free faces can set its gap. The melt's height is fixed by an assumed volume for each oxide, which the added thickness mostly repeats.", "note": "This is one small glass. Its step scatters from glass to glass by 0.6 to 1.2 V, depending on the layer, so only the mean of many is a prediction. A state's shares are as the DFT code divides it among the atoms, and another division would give other shares.", "zero_of_the_shifts": "The blank only adds HfO₂ to HfO₂, which should shift nothing, yet its vacuum step lies 0.21 ± 0.05 V from that of the stack with no layer, for an unknown cause. So the zero of these shifts is unsure by about that much, and those from the blank were mostly more negative than the measured ones.", "threshold_shift_of_all_cells_V": {"mean": -0.266, "standard_error": 0.083, "cells": 114, "mean_from_the_stack_with_no_layer": -0.044}, "r2SCAN": {"vacuum_step_hafnia_less_silica_eV": -1.796, "slab_gap_eV": 1.11, "highest_filled_state_shares": {"O": 0.94, "Si": 0.03, "Hf": 0.01, "Y": 0.02, "Tc": 0.0}, "lowest_empty_state_shares": {"O": 0.5, "Si": 0.01, "Hf": 0.01, "Y": 0.0, "Tc": 0.48}, "threshold_shift_V": 0.736, "largest_force_left_eV_per_angstrom": 0.105, "dopants": {"Tc": {"effective_coordination_number": 3.82, "oxygen_bond_angstrom": 1.714, "share_of_its_oxygens_on_Si": 0.25, "share_of_its_oxygens_on_Hf": 0.25}, "Y": {"effective_coordination_number": 5.56, "oxygen_bond_angstrom": 2.244, "share_of_its_oxygens_on_Si": 0.25, "share_of_its_oxygens_on_Hf": 0.83}}, "Si_O_Si_bridges": 44, "oxygens_on_one_Si": 8, "O_O_bonds": 0}, "structure_from_the_learned_potentials": {"cell_angstrom": [10.5, 10.5, 29.0], "elements": "O O Si O O O O Si Si O O Si O O O Si O O Si Si Si O O Si O O O Si O O Si Si O O O O O Si Si O O O Si Si O O Si O O Si O O O O O O O O O Si O Si Si O O O O Si Si O O Si Hf O O O Hf Hf O O O Hf O Hf O Hf Hf O O Hf Hf O O O O Hf O O O O Hf Hf O Hf Hf O O O O O O O O O Hf Hf Hf Hf O O O O O Hf O O Hf O O O O Hf O O O Hf Hf O O O Hf O O O Y O Y Tc O O Tc O O O O O O O", "tags": "10001011101011000110110111110011001110110101000100010101111001010000100011221212111121222222212221121212211211221112122212211111111212221122122111111111111111", "positions_angstrom": [[9.954, 2.71, 10.803], [0.514, 7.755, 8.177], [7.578, 5.099, 6.216], [5.448, 2.96, 7.57], [8.039, 9.803, 10.524], [6.96, 9.418, 5.999], [9.567, 7.918, 11.838], [9.606, 3.431, 12.222], [2.589, 0.589, 9.544], [1.35, 4.02, 5.631], [1.711, 9.229, 13.196], [0.034, 3.964, 6.616], [1.27, 1.496, 9.528], [6.758, 1.724, 10.652], [3.249, 5.728, 5.862], [6.077, 6.374, 8.47], [7.47, 6.648, 5.642], [9.917, 6.191, 9.949], [10.302, 1.251, 10.151], [3.808, 7.034, 6.626], [6.652, 2.564, 12.084], [8.132, 2.988, 12.586], [5.039, 7.69, 5.797], [10.273, 2.479, 14.94], [1.213, 6.28, 11.938], [10.306, 0.038, 11.253], [6.169, 1.639, 13.278], [5.082, 4.931, 10.845], [6.71, 7.757, 7.903], [0.316, 5.029, 7.807], [6.758, 0.198, 10.022], [2.699, 9.274, 11.842], [4.504, 6.445, 8.0], [2.979, 3.756, 7.703], [0.12, 2.853, 13.38], [2.794, 0.182, 11.105], [9.547, 5.082, 12.27], [4.164, 3.02, 8.527], [10.134, 6.424, 11.534], [8.56, 9.871, 13.23], [4.05, 3.232, 5.379], [2.021, 5.965, 9.474], [5.555, 2.891, 5.964], [9.086, 9.521, 11.765], [9.461, 0.794, 8.81], [3.743, 1.508, 8.935], [9.966, 0.881, 7.28], [5.593, 9.865, 10.866], [0.534, 10.145, 6.968], [2.902, 4.169, 6.112], [2.411, 9.718, 8.707], [6.045, 5.97, 10.029], [6.595, 4.036, 5.451], [5.876, 4.005, 11.901], [0.008, 2.388, 7.004], [6.071, 9.613, 13.753], [6.374, 7.609, 12.345], [3.827, 5.786, 11.467], [2.525, 8.092, 10.789], [0.559, 6.25, 8.818], [9.084, 4.483, 6.05], [5.636, 9.022, 12.302], [1.488, 8.949, 7.621], [4.424, 3.867, 9.838], [8.576, 0.774, 6.47], [6.12, 1.372, 5.788], [6.996, 5.216, 7.751], [7.029, 0.372, 6.725], [2.474, 6.476, 10.938], [2.605, 8.134, 6.736], [6.599, 0.377, 8.349], [6.583, 7.89, 6.278], [6.948, 2.268, 17.833], [3.173, 0.393, 17.814], [6.485, 5.574, 23.613], [1.566, 0.326, 21.807], [4.406, 3.837, 19.376], [2.677, 9.073, 22.089], [3.632, 0.096, 14.923], [9.343, 3.824, 21.609], [5.622, 3.872, 17.706], [1.709, 5.398, 18.44], [9.689, 4.083, 15.364], [9.321, 3.98, 19.465], [4.043, 2.076, 23.577], [7.254, 0.559, 14.624], [0.09, 0.323, 23.194], [4.096, 0.327, 21.613], [9.291, 2.076, 23.568], [2.68, 2.076, 22.098], [7.927, 5.573, 22.085], [9.29, 5.579, 23.564], [6.486, 9.069, 23.614], [2.99, 3.904, 17.864], [1.234, 2.074, 23.621], [5.341, 0.32, 23.198], [4.093, 3.823, 21.614], [0.695, 0.577, 18.333], [9.506, 6.919, 14.578], [6.812, 3.821, 21.806], [6.949, 8.905, 17.886], [5.34, 7.321, 23.191], [3.796, 7.873, 15.072], [5.341, 3.822, 23.199], [7.928, 2.073, 22.091], [8.111, 5.556, 19.998], [5.517, 1.976, 19.338], [1.563, 3.824, 21.808], [5.375, 5.637, 19.483], [8.084, 8.918, 19.931], [9.34, 7.323, 21.602], [6.813, 0.322, 21.804], [0.554, 3.474, 18.529], [9.067, 1.485, 15.141], [4.245, 0.428, 19.533], [0.088, 3.824, 23.197], [9.269, 7.256, 19.524], [2.677, 5.576, 22.091], [1.232, 5.576, 23.615], [9.344, 0.328, 21.606], [6.822, 5.99, 15.663], [4.091, 7.321, 21.607], [6.485, 2.07, 23.618], [1.851, 2.102, 17.757], [8.177, 3.977, 17.8], [2.932, 2.108, 19.884], [1.79, 9.269, 18.179], [0.082, 8.654, 18.93], [8.133, 7.214, 17.873], [0.361, 6.109, 16.9], [7.248, 9.279, 15.956], [0.088, 7.323, 23.189], [2.864, 9.183, 19.922], [1.56, 7.324, 21.797], [4.043, 9.072, 23.564], [7.927, 9.072, 22.083], [6.693, 5.625, 17.522], [1.065, 2.276, 15.897], [6.811, 7.323, 21.796], [1.234, 9.07, 23.614], [4.32, 7.353, 19.345], [9.292, 9.074, 23.559], [4.041, 5.576, 23.569], [0.136, 5.733, 19.597], [7.219, 7.694, 14.365], [5.362, 9.255, 19.256], [9.354, 0.211, 19.396], [10.458, 5.679, 15.265], [8.395, 2.214, 19.861], [1.424, 5.579, 14.484], [2.799, 9.174, 14.721], [5.518, 7.376, 17.678], [2.934, 5.489, 19.991], [4.021, 8.932, 12.681], [1.64, 9.134, 16.047], [6.437, 1.597, 16.118], [7.638, 0.321, 18.132], [2.641, 7.278, 18.103]]}, "structure_after_r2SCAN": {"cell_angstrom": [10.5, 10.5, 29.0], "elements": "O O Si O O O O Si Si O O Si O O O Si O O Si Si Si O O Si O O O Si O O Si Si O O O O O Si Si O O O Si Si O O Si O O Si O O O O O O O O O Si O Si Si O O O O Si Si O O Si Hf O O O Hf Hf O O O Hf O Hf O Hf Hf O O Hf Hf O O O O Hf O O O O Hf Hf O Hf Hf O O O O O O O O O Hf Hf Hf Hf O O O O O Hf O O Hf O O O O Hf O O O Hf Hf O O O Hf O O O Y O Y Tc O O Tc O O O O O O O", "tags": "10001011101011000110110111110011001110110101000100010101111001010000100011221212111121222222212221121212211211221112122212211111111212221122122111111111111111", "positions_angstrom": [[9.906, 2.763, 10.723], [0.514, 7.755, 8.177], [7.578, 5.099, 6.216], [5.448, 2.96, 7.57], [8.002, 9.891, 10.547], [6.96, 9.418, 5.999], [9.522, 7.98, 11.767], [9.55, 3.487, 12.135], [2.58, 0.6, 9.53], [1.35, 4.02, 5.631], [1.704, 9.342, 13.177], [0.034, 3.964, 6.616], [1.272, 1.522, 9.522], [6.717, 1.796, 10.597], [3.249, 5.728, 5.862], [6.077, 6.374, 8.47], [7.47, 6.648, 5.642], [9.881, 6.218, 9.906], [10.296, 1.294, 10.126], [3.808, 7.034, 6.626], [6.609, 2.631, 12.023], [8.123, 2.922, 12.564], [5.039, 7.69, 5.797], [10.322, 2.679, 14.841], [1.126, 6.297, 11.93], [10.303, 0.097, 11.241], [6.035, 1.771, 13.214], [5.049, 4.976, 10.83], [6.71, 7.757, 7.903], [0.316, 5.029, 7.807], [6.725, 0.258, 10.007], [2.698, 9.31, 11.836], [4.504, 6.445, 8.0], [2.979, 3.756, 7.703], [0.132, 3.008, 13.269], [2.791, 0.206, 11.088], [9.408, 5.126, 12.172], [4.164, 3.02, 8.527], [10.054, 6.468, 11.487], [8.603, 9.936, 13.229], [4.05, 3.232, 5.379], [2.003, 5.969, 9.5], [5.555, 2.891, 5.964], [9.08, 9.59, 11.742], [9.461, 0.794, 8.81], [3.743, 1.508, 8.935], [9.966, 0.881, 7.28], [5.545, 9.948, 10.838], [0.534, 10.145, 6.968], [2.902, 4.169, 6.112], [2.411, 9.718, 8.707], [6.014, 6.022, 10.035], [6.595, 4.036, 5.451], [5.904, 4.094, 11.864], [0.008, 2.388, 7.004], [6.089, 9.826, 13.692], [6.418, 7.771, 12.342], [3.783, 5.79, 11.484], [2.505, 8.096, 10.832], [0.559, 6.25, 8.818], [9.084, 4.483, 6.05], [5.63, 9.154, 12.293], [1.488, 8.949, 7.621], [4.414, 3.886, 9.835], [8.576, 0.774, 6.47], [6.12, 1.372, 5.788], [6.996, 5.216, 7.751], [7.029, 0.372, 6.725], [2.424, 6.481, 10.969], [2.605, 8.134, 6.736], [6.599, 0.377, 8.349], [6.583, 7.89, 6.278], [6.982, 2.727, 17.697], [3.207, 0.841, 17.673], [6.501, 6.057, 23.471], [1.582, 0.809, 21.665], [4.428, 4.3, 19.238], [2.693, 9.556, 21.947], [3.742, 0.24, 14.834], [9.359, 4.307, 21.467], [5.666, 4.335, 17.595], [1.737, 5.859, 18.297], [9.703, 4.282, 15.26], [9.358, 4.448, 19.326], [4.059, 2.559, 23.436], [7.264, 0.841, 14.559], [0.107, 0.805, 23.052], [4.112, 0.809, 21.471], [9.308, 2.558, 23.427], [2.696, 2.558, 21.956], [7.943, 6.056, 21.943], [9.306, 6.061, 23.423], [6.503, 9.552, 23.472], [3.02, 4.371, 17.72], [1.25, 2.557, 23.479], [5.358, 0.803, 23.056], [4.11, 4.306, 21.472], [0.739, 1.05, 18.25], [9.63, 7.05, 14.319], [6.828, 4.304, 21.664], [6.969, 9.354, 17.799], [5.356, 7.803, 23.05], [3.72, 8.032, 15.126], [5.357, 4.304, 23.057], [7.945, 2.555, 21.949], [8.126, 6.026, 19.831], [5.529, 2.429, 19.194], [1.579, 4.306, 21.666], [5.382, 6.096, 19.381], [8.104, 9.387, 19.795], [9.357, 7.805, 21.46], [6.829, 0.805, 21.662], [0.58, 3.942, 18.367], [9.143, 1.661, 15.066], [4.268, 0.886, 19.401], [0.104, 4.306, 23.055], [9.306, 7.729, 19.391], [2.693, 6.058, 21.95], [1.249, 6.059, 23.473], [9.361, 0.81, 21.464], [6.989, 6.362, 15.608], [4.107, 7.804, 21.466], [6.502, 2.553, 23.476], [1.904, 2.554, 17.649], [8.232, 4.422, 17.663], [2.949, 2.576, 19.737], [1.801, 9.746, 18.064], [0.097, 9.134, 18.803], [8.184, 7.699, 17.747], [0.314, 6.467, 16.756], [7.279, 9.673, 15.866], [0.104, 7.806, 23.047], [2.877, 9.655, 19.79], [1.576, 7.807, 21.655], [4.059, 9.554, 23.422], [7.943, 9.555, 21.942], [6.764, 6.075, 17.46], [1.128, 2.572, 15.78], [6.827, 7.806, 21.654], [1.251, 9.553, 23.472], [4.329, 7.81, 19.213], [9.308, 9.557, 23.417], [4.058, 6.059, 23.427], [0.164, 6.2, 19.45], [7.393, 8.028, 14.275], [5.372, 9.713, 19.152], [9.372, 0.682, 19.263], [10.503, 5.857, 15.162], [8.414, 2.687, 19.72], [1.502, 5.638, 14.479], [2.819, 9.367, 14.68], [5.555, 7.82, 17.577], [2.944, 5.958, 19.848], [4.02, 8.997, 12.697], [1.617, 9.5, 15.96], [6.515, 2.019, 15.981], [7.65, 0.78, 18.015], [2.651, 7.742, 17.97]]}, "run_times": ["melt and quench of 2 cells with the learned potential PET-MAD, 64 runs (158 atoms): 2,080 to 5,128 s each on 4 vCPUs (AMD EPYC, Intel Xeon).", "r²SCAN relaxation, 128 runs (158 atoms): 125 to 677 s each on 16 vCPUs (AMD EPYC, Intel Xeon).", "HSE06 single point, 3 runs (158 atoms): 720 to 1,061 s each on 16 vCPUs (AMD EPYC)."]}